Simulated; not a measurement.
{"formula": "Y2PdAu3Ge4", "space_group": "P-4m2", "property": "optical response and colour of a metal", "method": {"name": "r²SCAN", "program": "dft", "known_error": "In our tests on 21 metals, its reflectance near 633 nm missed the measured one by 4 percentage points in the median, but by 19 to 28 in copper, TiN and AuAl₂, and in an earlier test by 38 in VN."}, "notes": ["The spectrum is that of independent particles, without local fields or spin–orbit coupling. The free electrons' damping isn't calculated, but taken as 0.1 eV. The transitions between bands are smeared by 0.1 eV, and their lifetimes, which would smooth peaks and dips, are left out.", "A reflectance is a flat surface's at normal incidence, and the colour is that of its mirror reflection in daylight. They and ε are means over polarisations. The film is free-standing and has that mean ε, and the sunlight is AM1.5G. The sphere is far smaller than the wavelength, and a value for a range is a mean over photon energy.", "r²SCAN puts the filled d bands of Au too high, so any transitions from them begin too low, in a true metal by some tenths of an eV.", "The lowest plasmon is taken as the first energy at which ε₁ rises through zero with an ε₂ under 2, or under 5 if that zero is sharp. The strongest peak of energy loss can lie far higher. Over 8 eV ε₁ often grazes zero, so the plasmon can be many eV wide, and another zero could have counted. Its energy hasn't been tested against measurement."], "values": {"unscreened_plasma_energy_of_free_electrons_eV": 3.94, "least_unscreened_plasma_energy_over_polarisations_eV": 3.05, "polarisation_of_plasmon_and_onset": "across c", "lowest_plasmon_eV": 14.27, "interband_onset_eV": null, "reflectance_percent": {"450 nm": 51, "550 nm": 55, "633 nm": 56, "650 nm": 57}, "permittivity_at_633_nm": {"ε1": -2.8, "ε2": 20}, "interband_ε2": {"0.5 eV": 58, "0.75 eV": 40, "1 eV": 23, "1.25 eV": 29, "1.5 eV": 29, "2 eV": 19, "3 eV": 11, "5 eV": 8.1}, "plasmonic_quality_−ε1/ε2_at_633_nm": 0.14, "colour_CIELAB": {"L*": 79, "a*": 0, "b*": 4, "C*": 4}, "sunlight_absorbed_by_an_opaque_piece_percent": 41, "daylight_through_a_10_nm_film_percent": 25, "width_of_hyperbolic_range_eV": 0.0, "absorption_of_a_small_sphere_in_water_um2_per_um3": {"400 to 700 nm": 18, "700 to 1350 nm": 5.1}, "mean_interband_ε2_from_800_to_2500_nm": 34}, "structure": {"cell": {"a": 4.2, "c": 11.084}, "sites": [["Y", "2g", 0, 0.5, 0.2301], ["Pd", "1a", 0, 0, 0], ["Au", "1b", 0.5, 0.5, 0], ["Au", "2g", 0, 0.5, 0.6453], ["Ge", "1c", 0.5, 0.5, 0.5], ["Ge", "1d", 0, 0, 0.5], ["Ge", "2g", 0, 0.5, 0.8679]], "relaxed_in": "r²SCAN", "starting_structure": "a calculated one from the Alexandria database"}, "ground_state": {"method": "r²SCAN", "program": "dft", "energy_above_hull_meV_per_atom": 80, "magnetic_order": "none"}, "notes_on_the_results": {"notes": ["The free electrons' plasma energy is 3.94 eV (4.3 across c and 3.1 along c). The plasmon is given for light polarised across c, where the crystal conducts best. That polarisation's ε₁ first rises through zero at 1.12 eV, but with an ε₂ of 23 that is too damped to count as a plasmon. The lowest zero that is sharp, or has little loss, is the plasmon at 14.27 eV.", "Up to 8 eV, the mean ε₂ of the transitions between bands has a local peak of 36 at 1.4 eV. For light polarised across c, the ε₂ of the transitions between bands is already over 1 at 0.3 eV, the lowest energy that is looked at, so no onset is given. A clear window, in which it stays under 1 just above the plasmon, is looked for only where the plasmon lies under 5 eV.", "At 633 nm, depending on the polarisation, it reflects 55% across c and 59% along c, a contrast of 4 points.", "The absorption of a small sphere of it in water has no strong, clear peak between 0.5 and 5 eV, but rises to 60 μm² per μm³ by 5 eV. The sphere's plasmon needs ε₁ near −3.5 and a small ε₂.", "From 2.97 eV to 3.95 eV, ε₁ is negative for one polarisation and positive for another, and that is the widest of several such stretches. But to count as hyperbolic it has to be larger in size than ε₂ in both, and no such range is 0.05 eV wide. Within that stretch it comes nearest at 3.28 eV, where ε is −2.5 + 11i across c and 1.7 + 11i along c."]}, "run_times": {"this_property": ["r²SCAN single point with independent-particle optics (10 atoms, 324 k-points, 162-point k-mesh for the optics, 150 bands, k·p interpolation between the k-points): 1.9 min on 4 vCPUs (AMD EPYC)."]}}